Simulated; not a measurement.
{"formula": "TlCuMn2Cl6", "space_group": "C2/c", "property": "magnetic ground state among collinear orders", "method": {"name": "r²SCAN+U+rVV10 (U = 1.7 eV on Mn)", "program": "dft", "known_error": "On oxides and halides with a U in our tests, it told rightly whether a magnet has a net moment or is an antiferromagnet in 158 of 184, missed measured ordered moments by 0.3 μB on average, and gave an order to 10 of 11 that really have none. Its competing phases and elements may have used any of our builds. Put on one zero, their energies agreed within 0.13 meV per atom in nine of ten, but about one magnetic run in fifty ended in another state."}, "notes": ["The moments are spins alone, and a site's is that within a sphere whose radius is about 0.4 of its atom's shortest bond.", "A label such as Cl1 counts that element's sites, in the structure's order.", "The values with spin–orbit coupling rest on a further run, with no atom moved and the spins started along c. All the others leave it out.", "r²SCAN binds monovalent Cu in halides too weakly against divalent Cu and the metal, by 0.3 to 0.5 eV for each Cu atom in our tests against measurement. So it makes the real CuCl, CuBr and CuI unstable, and halides with less Cu too stable.", "In our tests on five chlorides and bromides, the gap in r²SCAN with a U was up to 1.5 eV too narrow.", "With spin–orbit coupling a gap in r²SCAN+U+rVV10 is usually too narrow, so it needn't be nearer the real one than the gap without."], "caution": "Some of these results are doubtful; see the notes after them.", "values": {"magnetic_order": "antiferromagnetic", "kind_of_order_is_decided_in_this_method": true, "net_moment_μB_per_formula_unit": 0.0, "site_moments_μB": {"Mn": [4.31, -4.31], "Cl1": [0.03, -0.03]}, "with_spin_orbit": {"sizes_of_spin_moments_μB": {"Mn": 4.31}}, "without_it_on_the_same_k_points": {"sizes_of_spin_moments_μB": {"Mn": 4.31}}, "list_of_orders": [{"order": "the ground state's order (spins opposed in all of the Mn–Mn pairs at 3.98 Å, none at 4.90 Å and none at 5.79 Å)", "energy_meV_per_magnetic_atom": -17.3}, {"order": "spins opposed in all of the Mn–Mn pairs at 3.98 Å, none at 4.90 Å and all at 5.79 Å", "energy_meV_per_magnetic_atom": -16.9}, {"order": "spins opposed in all of the Mn–Mn pairs at 3.98 Å, all at 4.90 Å and all at 5.79 Å", "energy_meV_per_magnetic_atom": -16.4}, {"order": "spins opposed in all of the Mn–Mn pairs at 3.98 Å, all at 4.90 Å and none at 5.79 Å", "energy_meV_per_magnetic_atom": -16.1}, {"order": "parallel spins", "energy_meV_per_magnetic_atom": 0}]}, "structure": {"cell": {"a": 13.154, "b": 11.91, "c": 7.29, "beta": 111.28}, "sites": [["Tl", "4e", 0, 0.1622, 0.25], ["Cu", "4e", 0, 0.8287, 0.25], ["Mn", "8f", 0.1848, 0.4338, 0.192], ["Cl", "8f", 0.1222, 0.2728, 0.0001], ["Cl", "8f", 0.122, 0.055, 0.6708], ["Cl", "8f", 0.1294, 0.4094, 0.4712]], "relaxed_in": "r²SCAN+U+rVV10 (U = 1.7 eV on Mn)", "starting_structure": "a calculated one from the Alexandria database"}, "ground_state": {"method": "r²SCAN+U+rVV10", "program": "dft", "energy_above_hull_meV_per_atom": 111}, "notes_on_the_results": {"notes": ["By their coarse meshes of k-points, the list's energies can be several meV off.", "The crystal's relaxation moved far from the starting structure.", "Spins are opposed in all of the Mn–Mn pairs at 3.97 Å and in none at 4.91 Å. The spins form (110) layers 1.1 to 4.3 Å apart, two up and two down.", "This is the lowest state found from 15 collinear starts. The list's distances and energies, per Mn, are from rougher runs with fewer k-points, on the structure relaxed from parallel spins. With the two compared states relaxed and with the full k-points, this state lies 17.9 meV per Mn below parallel spins. The list leaves out further states, from −8.7 up."]}}